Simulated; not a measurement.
{"formula": "K2CuCl3", "space_group": "Pnma", "property": "electric field gradients and quadrupole couplings", "method": {"name": "r²SCAN+rVV10", "program": "dft", "known_error": "In our tests on 74 crystals, 83 quadrupole couplings of various elements lay typically 10% from the measured ones, and within 25% four times in five, though small ones can be far off."}, "notes": ["The gradients are for atoms at rest. Vzz is the tensor's principal value of largest size. A coupling is the size of eQVzz/h, for the isotope's tabulated quadrupole moment Q (Stone, IAEA, INDC(NDS)-0833, 2021). A site's number counts its element's sites in the structure's order.", "The remaining notes are on the crystal's structure and ground state.", "r²SCAN+rVV10 puts Cu's and Ag's filled d levels too high, so such a compound's gap is typically 1 to 2 eV too narrow, and can close."], "caution": "Some of these results are doubtful; see the notes after them.", "structure": {"cell": {"a": 11.866, "b": 4.058, "c": 12.431}, "sites": [["K", "4c", 0.0133, 0.25, 0.1746], ["K", "4c", 0.174, 0.25, 0.5189], ["Cu", "4c", 0.2546, 0.25, 0.8014], ["Cl", "4c", 0.1346, 0.25, 0.9484], ["Cl", "4c", 0.2769, 0.25, 0.2107], ["Cl", "4c", 0.4405, 0.25, 0.8604]], "relaxed_in": "r²SCAN+rVV10", "starting_structure": "a calculated one from the Materials Project"}, "values": {"sites": {"K1": {"Vzz_1e21_V_per_m2": -1.26, "asymmetry": 0.94, "isotope": "39K", "quadrupole_coupling_size_MHz": 1.84, "highest_NQR_line_MHz": 1.04}, "K2": {"Vzz_1e21_V_per_m2": -0.22, "asymmetry": 0.01, "isotope": "39K", "quadrupole_coupling_size_MHz": 0.32, "highest_NQR_line_MHz": 0.16}, "Cu": {"Vzz_1e21_V_per_m2": 1.59, "asymmetry": 0.97, "isotope": "63Cu", "quadrupole_coupling_size_MHz": 8.46, "highest_NQR_line_MHz": 4.85}, "Cl1": {"Vzz_1e21_V_per_m2": 6.54, "asymmetry": 0.17, "isotope": "35Cl", "quadrupole_coupling_size_MHz": 12.9, "highest_NQR_line_MHz": 6.49}, "Cl2": {"Vzz_1e21_V_per_m2": 9.25, "asymmetry": 0.55, "isotope": "35Cl", "quadrupole_coupling_size_MHz": 18.3, "highest_NQR_line_MHz": 9.59}, "Cl3": {"Vzz_1e21_V_per_m2": 6.61, "asymmetry": 0.32, "isotope": "35Cl", "quadrupole_coupling_size_MHz": 13.1, "highest_NQR_line_MHz": 6.64}}}, "ground_state": {"method": "r²SCAN+rVV10", "program": "dft", "energy_above_hull_meV_per_atom": 0, "magnetic_order": "none"}, "notes_on_the_results": {"notes": ["By Löwdin's projections, Cu's d orbitals hold 9.90 electrons, and dxy + dx²−y² − (dxz + dyz)/2 − dz² is 0.00, with z along the axis of Vzz. These counts move charge from anions to cations, so they compare only between sites with like neighbours, and to about 0.03 electron. A positive imbalance makes Vzz more positive, but uneven p orbitals, which aren't counted, often outweigh it.", "Where the asymmetry is near 1, Vzz's sign and axis say little."]}, "run_times": {"this_property": ["r²SCAN+rVV10 single point with electric field gradients (24 atoms, 84 k-points): 29 s on 16 vCPUs (AMD EPYC).", "r²SCAN+rVV10 single point (24 atoms, 84 k-points): 27 s on 16 vCPUs (AMD EPYC).", "Together these used 15 vCPU-minutes."]}}